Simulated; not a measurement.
{"property": "how strain changes a hop's barrier", "host": "fcc Ir", "formula": "Ir", "defect": "vanadium on a site of Ir paired with a vacancy of Ir", "symbol": "V_Ir–v_Ir", "method": "Plane-wave PAW DFT, in a supercell of 108 sites with 4×4×4 k-points, Methfessel–Paxton smearing of 0.2 eV and the defect's own symmetry, at 0 K and without vibrations, dispersion or spin–orbit coupling. The starts are the lowest form and the highest saddle of the lowest path for long-range travel that a search with elastic bands had found in r²SCAN, without strain and with an older build. That path keeps the vacancy within 3.9 Å of the guest. PBEsol relaxed the atoms to 0.005 eV/Å without strain, and to 0.01 at each strain of the series. The saddle, to twice those forces, came from a minimum-mode search on 2×2×2 k-points that tested its curvature and order once but not its ends, and was mostly followed by relaxations across that mode and our own Newton steps along it. r²SCAN and RPBE each moved the atoms again, without strain. Each method has its own lattice and elastic constants, and its cutoff's middle is 390 eV in PBEsol, 570 eV in r²SCAN and 390 eV in RPBE. Each relaxed cell was searched for lower electronic states of that symmetry. A strained one starts from the unstrained structure and magnetic order, so another form may come lower under strain. Dipoles come from the stress less the perfect supercell's, averaged over the defect's own symmetry.", "known_error": "This kind missed its check against measurements. The main methods missed five measured migration volumes, all small and four of them in metals, by 93% of their mean size on average, and one in its sign. PBEsol came within 15% on average of ten activation volumes of diffusion in Cu, Ag, Au and Al, but those are mostly the vacancy's formation. Five interstitials' anisotropies at rest in bcc metals came within 4% on average, though four were measured only as one range. No compound or saddle's anisotropy was checked. The k-mesh suits the barrier and the migration volume, in which its error mostly cancels, but is coarse for each state's own relaxation volume and dipole. ", "definitions": "Strain and stress are positive in tension. The conventional cell's a lies along x and its b in the plane of x and y, and tensors are listed as xx, yy, zz, yz, xz and xy. The elastic dipole is minus the formation energy's slope in the strain, with the atoms' chemical potentials fixed. The relaxation volume is that energy's slope in the pressure, where 1 Å³ is 6.24 meV/GPa. It's the crystal's change of volume at a fixed number of sites. An atom's listed neighbours are only its nearest, and may leave out bonds that are over about a tenth longer. So these volumes and the series leave out the new site that a vacancy's atom may take elsewhere, which its formation volume and enthalpy would include. The barrier is the saddle's energy over the lowest form's, which needn't lie beside it, and leaves out the defect's formation. The migration dipole is the saddle's less the mean over the lowest form's orientations, and a positive migration volume means that pressure raises the barrier. Under biaxial strain the crystal is a film on the named plane with a free face, and under uniaxial stress a bar along the named direction with free sides, both by linear elasticity. Slopes are for the printed orientation under each equivalent plane or direction. The series takes at each sign the one that lowers the energy most, as if the defect could turn, and does so for the form and the saddle separately, so it gives the easiest copy of this hop, which needn't be enough for long-range travel. The barrier's slopes hold only while a strain splits the lowest form's orientations by less than kT.", "notes": ["Another form lay within 0.15 eV of the lowest, and could fall below it under strain.", "The series changes the barrier by more than the margin at which the search met another path's top. No such rival was strained, so at the larger strains this needn't be the barrier to travel."], "host_crystal": {"space_group": "Fm-3m", "a_b_c_Å": {"PBEsol": [3.83, 3.83, 3.83], "r²SCAN": [3.845, 3.845, 3.845], "RPBE": [3.886, 3.886, 3.886]}, "volume_per_atom_Å3": {"PBEsol": 14.05, "r²SCAN": 14.21, "RPBE": 14.67}, "bulk_modulus_GPa": {"PBEsol": 387, "r²SCAN": 378, "RPBE": 332}, "elastic_constants_in_PBEsol_GPa": {"C11": 649, "C12": 257, "C44": 286}}, "lowest_form": {"structure_in_PBEsol": {"point_group_within_0.04_Å": "4mm", "in_words": "One V has 12 Ir at 2.66 to 2.70 Å, and lies on a site of Ir, which in the perfect crystal has 12 neighbours at a mean 2.71 Å. A site of Ir, which in the perfect crystal has 12 neighbours at a mean 2.71 Å, is empty, with 12 Ir at 2.67 to 2.68 Å from its middle.", "nearest_atoms_Å": ["V 1.90 0.00 0.00", "Ir 0.01 1.88 0.00", "Ir 0.01 0.00 1.88", "Ir -1.89 1.88 1.88", "Ir 0.01 -1.88 0.00", "Ir 0.01 0.00 -1.88", "Ir -1.89 -1.88 1.88", "Ir -1.89 1.88 -1.88", "Ir -1.89 -1.88 -1.88", "Ir 1.92 1.89 1.89", "Ir -3.79 1.89 0.00", "Ir -3.79 0.00 1.89", "Ir 1.92 -1.89 1.89", "Ir 1.92 1.89 -1.89", "Ir -3.79 -1.89 0.00", "Ir -3.79 0.00 -1.89", "Ir 1.92 -1.89 -1.89", "Ir 3.83 1.90 0.00", "Ir 3.83 0.00 1.90", "Ir 3.83 -1.90 0.00"]}, "Bader_charges_and_volumes_in_PBEsol": "V +1.26 e and 8.6 Å³", "elastic_dipole_eV": {"PBEsol": [-15.8, -16.6, -16.6, 0.0, 0.0, 0.0], "r²SCAN": [-15.5, -16.2, -16.2, 0.0, 0.0, 0.0], "RPBE": [-13.7, -14.5, -14.5, 0.0, 0.0, 0.0]}, "relaxation_volume_Å3": {"PBEsol": -6.7, "r²SCAN": -6.8, "RPBE": -6.9}}, "saddle": {"structure_in_PBEsol": {"point_group_within_0.04_Å": "m", "in_words": "One V has 1 Ir at 2.33 Å and 9 Ir at 2.56 to 2.73 Å, and lies 0.18 Å from a site of Ir, which in the perfect crystal has 12 neighbours at a mean 2.71 Å. One Ir lies between the sites, with 1 V at 2.33 Å and 3 Ir at 2.48 to 2.59 Å. A site of Ir, which in the perfect crystal has 12 neighbours at a mean 2.71 Å, is empty, with 10 Ir at 2.58 to 2.83 Å and 1 V at 2.85 Å from its middle. A second has the same distances.", "nearest_atoms_Å": ["V -0.72 -1.53 -0.72", "Ir 0.17 0.44 0.17", "Ir 1.28 -1.47 1.28", "Ir -0.71 2.59 -0.71", "Ir -2.59 -3.27 -0.68", "Ir -0.68 -3.27 -2.59", "Ir -2.48 0.54 -0.62", "Ir -0.62 0.54 -2.48", "Ir 1.25 2.53 1.25", "Ir 1.23 -3.26 -0.69", "Ir -0.69 -3.26 1.23", "Ir 1.19 0.55 3.07", "Ir 3.07 0.55 1.19", "Ir -2.57 -1.37 -2.57", "Ir -2.57 -1.36 1.23", "Ir -2.57 0.55 3.12", "Ir 1.23 -1.36 -2.57", "Ir 3.12 0.55 -2.57", "Ir -0.69 -1.36 3.14", "Ir 3.14 -1.36 -0.69"]}, "Bader_charges_and_volumes_in_PBEsol": "V +1.25 e and 8.4 Å³; Ir -0.10 e and 17.4 Å³", "elastic_dipole_eV": {"PBEsol": [-14.0, 0.5, -14.0, -2.1, -2.4, -2.1], "r²SCAN": [-13.0, 1.0, -13.0, -2.1, -2.7, -2.1], "RPBE": [-11.7, 1.4, -11.7, -1.9, -2.4, -1.9]}, "relaxation_volume_Å3": {"PBEsol": -3.8, "r²SCAN": -3.5, "RPBE": -3.5}}, "hop": {"largest_moves_between_its_ends": "Ir by (1.9, 0.0, -1.9) Å", "barrier_eV": {"PBEsol": 2.64, "r²SCAN": 2.51, "RPBE": 2.38}, "migration_dipole_eV": {"PBEsol": [2.3, 16.8, 2.3, -2.1, -2.4, -2.1], "r²SCAN": [2.9, 17.0, 2.9, -2.1, -2.7, -2.1], "RPBE": [2.6, 15.6, 2.6, -1.9, -2.4, -1.9]}, "migration_volume_Å3": {"PBEsol": 3.0, "r²SCAN": 3.2, "RPBE": 3.3}, "slopes_of_the_barrier": {"meV_per_%_of_biaxial_strain": {"(1 1 1)": {"PBEsol": -174, "r²SCAN": -183, "RPBE": -165}, "(1 -1 -1), (1 1 -1)": {"PBEsol": -82, "r²SCAN": -86, "RPBE": -80}, "(1 -1 1)": {"PBEsol": -89, "r²SCAN": -99, "RPBE": -90}}, "meV_per_%_of_strain_under_uniaxial_stress": {"[1 0 0], [0 0 1]": {"PBEsol": 31, "r²SCAN": 26, "RPBE": 25}, "[0 1 0]": {"PBEsol": -154, "r²SCAN": -153, "RPBE": -142}}}, "classical_rates_with_an_assumed_prefactor_of_1e13_per_s": {"at_400_°C": {"log10_of_hops_per_s": {"PBEsol": -6.8, "r²SCAN": -5.8, "RPBE": -4.8}, "factor_at_1_GPa_of_pressure": {"PBEsol": 0.73, "r²SCAN": 0.71, "RPBE": 0.7}, "range_of_the_methods_in_decades": 2.0}}}, "agreement_of_the_methods": "Each of the defect's volumes and slopes has 3 methods. Of the 8 that aren't close to zero, they agree on every sign, and their range is a median 9% of the largest size.", "series_in_PBEsol": {"hydrostatic_pressure": {"volume_change_%": [-1.5, 0.0, 1.5], "pressure_GPa": [6.04, 0.0, -5.57], "lowest_form": {"mean_distance_from_V_to_its_12_nearest_Ir_Å": [2.665, 2.679, 2.692], "mean_distance_from_an_empty_site_of_Ir_to_its_neighbours_Å": [2.655, 2.673, 2.69]}, "saddle": {"mean_distance_from_V_to_its_5_nearest_Ir_Å": [2.518, 2.528, 2.538], "mean_distance_from_an_empty_site_of_Ir_to_its_neighbours_less_any_that_has_left_its_site_Å": [2.703, 2.719, 2.736]}, "barrier_eV": [2.752, 2.644, 2.537]}, "biaxial_strain_on_(1 1 1)_unless_another_is_named": {"strain_%": [-2.0, -1.0, 0.0, 1.0, 2.0], "stress_GPa": [-19.63, -9.21, 0.0, 8.11, 15.22], "volume_change_per_unit_strain": 1.49, "lowest_form": {"mean_distance_from_V_to_its_12_nearest_Ir_Å": [2.652, 2.665, 2.679, 2.692, 2.705], "mean_distance_from_an_empty_site_of_Ir_to_its_neighbours_Å": [2.639, 2.656, 2.673, 2.69, 2.708]}, "saddle": {"plane": ["(1 -1 -1)", "(1 -1 -1)", null, "(1 1 1)", "(1 1 1)"], "mean_distance_from_V_to_its_5_nearest_Ir_Å": [2.51, 2.52, 2.528, 2.536, 2.542], "mean_distance_from_an_empty_site_of_Ir_to_its_neighbours_less_any_that_has_left_its_site_Å": [2.686, 2.702, 2.719, 2.734, 2.749]}, "barrier_eV": [2.743, 2.71, 2.644, 2.464, 2.272]}, "uniaxial_stress_along_[1 0 0]_unless_another_is_named": {"strain_%": [-1.0, 0.0, 1.0], "stress_GPa": [-5.1, 0.0, 4.96], "volume_change_per_unit_strain": 0.43, "lowest_form": {"direction": ["[0 1 0]", null, "[1 0 0]"], "mean_distance_from_V_to_its_12_nearest_Ir_Å": [2.675, 2.679, 2.683], "mean_distance_from_an_empty_site_of_Ir_to_its_neighbours_Å": [2.668, 2.673, 2.677]}, "saddle": {"direction": ["[1 0 0]", null, "[0 1 0]"], "mean_distance_from_V_to_its_5_nearest_Ir_Å": [2.531, 2.528, 2.544], "mean_distance_from_an_empty_site_of_Ir_to_its_neighbours_less_any_that_has_left_its_site_Å": [2.714, 2.719, 2.723]}, "barrier_eV": [2.607, 2.644, 2.494]}}, "run_times": ["PBEsol relaxation and search for lower states of the perfect supercell, in the DFT code (108 atoms): 64 s on 32 vCPUs (AMD EPYC).", "PBEsol relaxation and search for lower states, in the DFT code (107 atoms): 763 s on 32 vCPUs (AMD EPYC 9755).", "PBEsol relaxations and searches for lower states under strain of the perfect supercell, in the DFT code, 5 runs (108 atoms): 132 to 537 s each on 32 vCPUs (AMD EPYC).", "PBEsol relaxations and searches for lower states under strain, in the DFT code, 3 runs (107 atoms): 675 to 2,891 s each on 32 vCPUs (AMD EPYC).", "PBEsol saddle search, in the DFT code (107 atoms): 1,439 s on 32 vCPUs (AMD EPYC 9755).", "PBEsol saddle search and search for lower states, in the DFT code (107 atoms): 1,332 s on 32 vCPUs (AMD EPYC 9755).", "PBEsol saddle searches and searches for lower states under strain, in the DFT code, 3 runs (107 atoms): 1,473 to 7,414 s each on 32 vCPUs (Intel Xeon).", "PBEsol saddle searches and searches for lower states under strain, in the DFT code, in which at least one calculation stopped for want of memory, 2 runs (107 atoms): 1,267 to 2,538 s each on 32 vCPUs (AMD EPYC, AMD EPYC 9755).", "r²SCAN relaxation and search for lower states of the perfect supercell, in the DFT code (108 atoms): 136 s on 32 vCPUs (AMD EPYC).", "r²SCAN relaxation and search for lower states, in the DFT code (107 atoms): 843 s on 32 vCPUs (Intel Xeon).", "r²SCAN saddle search and search for lower states, in the DFT code (107 atoms): 1,267 s on 32 vCPUs (AMD EPYC).", "RPBE relaxation and search for lower states of the perfect supercell, in the DFT code (108 atoms): 66 s on 32 vCPUs (AMD EPYC).", "RPBE relaxation and search for lower states, in the DFT code (107 atoms): 292 s on 32 vCPUs (AMD EPYC).", "RPBE saddle search and search for lower states, in the DFT code (107 atoms): 826 s on 32 vCPUs (AMD EPYC)."]}